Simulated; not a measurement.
{"formula": "Na2Sc2ThTe6", "space_group": "C2/m", "property": "band gap", "method": {"name": "HSE06, without phonons or spin–orbit coupling, but for the values that name the coupling", "program": "dft", "known_error": "In our tests on 150 semiconductors to which it gave 1 to 4 eV, HSE06 missed the measured gap by 0.3 eV on average, and was up to about 1 eV too narrow in ionic ones."}, "notes": ["HSE06's band edges were sought on its k-mesh, at points where the ground state's bands lie at or near their edges, and where its own levels pointed to a narrower gap. So a place that symmetry doesn't fix is usually taken from those bands, and is only rough.", "The change that spin–orbit coupling makes to the gap is from HSE06 made self-consistent with it.", "In our tests on 16 gaps under 4 eV, HSE06 with the coupling was 0.2 eV narrower than measured on average, and it can be 1 eV narrower in an ionic crystal.", "Coordinates of k are in the reciprocal axes of the conventional cell."], "structure": {"cell": {"a": 7.391, "b": 12.898, "c": 7.807, "beta": 107.99}, "sites": [["Na", "4g", 0, 0.1599, 0], ["Sc", "4h", 0, 0.3327, 0.5], ["Th", "2c", 0, 0, 0.5], ["Te", "4i", 0.2791, 0, 0.2694], ["Te", "8j", 0.2499, 0.1744, 0.7303]], "relaxed_in": "r²SCAN+rVV10", "starting_structure": "a calculated one from the Alexandria database"}, "values": {"band_gap_eV": 1.55, "gap_type": "indirect", "valence_top_at": "Γ", "conduction_bottom_at": "zone-boundary point k = (0.5, 0.5, −0.5)", "least_direct_gap_eV": 2.17, "least_direct_gap_at": "near k = (0, 0.84, 0)", "band_gap_with_spin_orbit_eV": 1.26, "least_direct_gap_with_spin_orbit_eV": 2.05}, "ground_state": {"method": "r²SCAN+rVV10", "program": "dft", "energy_above_hull_meV_per_atom": 24, "band_gap_eV": 1.2, "band_gap_with_spin_orbit_eV": 0.95, "magnetic_order": "none"}, "run_times": {"this_property": ["HSE06 single point with band energies, 2 runs (11 atoms): 22 s (18 k-points, bands at 2 k-points) and 57 s (45 k-points, bands at 7 k-points) on 16 vCPUs (Intel Xeon).", "HSE06+SOC single point with band energies (11 atoms, 18 k-points, bands at 2 k-points): 2.2 min on 32 vCPUs (Intel Xeon).", "Together these used 91 vCPU-minutes."]}}